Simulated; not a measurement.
{"material": "amorphous SiO₂/largely crystalline HfO₂ with an oxide layer of 50% Lu and 50% Pa", "family": "dipole layers between amorphous silica and largely crystalline hafnia", "design": {"dopant": "Lu", "codopant": "Pa", "share": 50}, "added_cations_1e14_per_cm2": {"Lu": 3.63, "Pa": 3.63}, "method": "Learned potentials made this structure. NEP89 quenched the two films, and PET-MAD relaxed them, and then, with every mass set to 25 u, melted the middle of the stack at 5000 K, held it at 3200 K for 4.5 ps, cooled it to 1400 K in 9 ps and then to 100 K, and relaxed it. r²SCAN at 500 eV (PAW, Γ point, dipole correction) then relaxed it for up to 12 steps, towards 0.12 eV/Å. Atoms tagged 0 stayed where the potentials put them, and those tagged 2 moved as one body. The undoped stacks' and crystalline oxides' values were calculated beforehand in the DFT code, with the same PAW files. A threshold shift is the vacuum step of a blank, which is the same stack with a layer of HfO₂, less this stack's.", "check_against_measurements": "This method missed its check: for six elements, differences between mean shifts were 0.32 V off, where 0.25 was allowed and predicting no change gives 0.44. That supports a large change's direction, and not its size. The other quantities are unchecked. No measured shift was compared for Lu. No measured shift was compared for Pa.", "limits": "There is no silicon channel, gate metal or fixed charge, and the layer was put at the interface by hand. The potentials have no explicit long-range electrostatics. PET-MAD's energies favour large dipoles more than r²SCAN's do, so it probably exaggerates differences between layers. The slab's free faces can set its gap. The melt's height is fixed by an assumed volume for each oxide, which the added thickness mostly repeats.", "note": "This is one small glass. Its step scatters from glass to glass by 0.6 to 1.2 V, depending on the layer, so only the mean of many is a prediction. A state's shares are as the DFT code divides it among the atoms, and another division would give other shares.", "zero_of_the_shifts": "The blank only adds HfO₂ to HfO₂, which should shift nothing, yet its vacuum step lies 0.26 ± 0.05 V from that of the stack with no layer, for an unknown cause. So the zero of these shifts is unsure by about that much, and those from the blank were mostly more negative than the measured ones.", "threshold_shift_of_all_cells_V": {"mean": 0.011, "standard_error": 0.061, "cells": 128, "mean_from_the_stack_with_no_layer": 0.276}, "r2SCAN": {"vacuum_step_hafnia_less_silica_eV": -2.263, "slab_gap_eV": 2.204, "highest_filled_state_shares": {"Si": 0.02, "O": 0.93, "Hf": 0.0, "Lu": 0.05, "Pa": 0.0}, "lowest_empty_state_shares": {"Si": 0.0, "O": 0.14, "Hf": 0.02, "Lu": 0.0, "Pa": 0.84}, "threshold_shift_V": 0.89, "largest_force_left_eV_per_angstrom": 0.102, "dopants": {"Lu": {"effective_coordination_number": 5.15, "oxygen_bond_angstrom": 2.215, "share_of_its_oxygens_on_Si": 0.58, "share_of_its_oxygens_on_Hf": 0.47}, "Pa": {"effective_coordination_number": 5.73, "oxygen_bond_angstrom": 2.192, "share_of_its_oxygens_on_Si": 0.26, "share_of_its_oxygens_on_Hf": 0.68}}, "Si_O_Si_bridges": 40, "oxygens_on_one_Si": 16, "O_O_bonds": 0}, "structure_from_the_learned_potentials": {"cell_angstrom": [10.5, 10.5, 29.0], "elements": "Si Si Si O Si O Si O O O O Si Si Si Si O O Si O Si Si O O Si O Si O O Si O O Si O Si O Si Si O Si Si Si O O O O O O O O Si O O O O Si O O O O O O O O O O O O O O O O O O Hf Hf O O O O O O O O O Hf O O O O O O O O Hf O O O Hf O Hf O O Hf O Hf Hf Hf O O O Hf O O Hf Hf O O Hf O O Hf Hf O O O Hf Hf O O Hf Hf O Hf O O O O Hf Hf O O Hf O O O O Lu O O O O Lu O Pa O O Lu Lu Pa Pa O O O O O Pa O O", "tags": "101111000111011101011101101001101000010001110000010101001001000001010111211112112111222122212111221211221122222222112222112121111211212112121221111111111111111111111111", "positions_angstrom": [[3.222, 5.644, 11.02], [4.583, 10.281, 5.986], [7.273, 6.775, 10.826], [0.393, 8.362, 10.338], [8.93, 1.119, 11.284], [8.53, 4.046, 9.859], [7.96, 3.932, 8.372], [3.571, 0.845, 5.229], [2.392, 4.998, 7.491], [4.686, 1.541, 11.32], [6.132, 6.709, 9.633], [7.407, 9.24, 12.826], [2.43, 1.911, 5.746], [3.346, 0.544, 11.252], [4.779, 2.932, 10.379], [2.924, 0.72, 9.696], [4.439, 0.126, 7.589], [0.948, 1.373, 12.838], [9.932, 1.533, 7.245], [7.676, 3.874, 11.202], [7.794, 9.887, 16.636], [3.697, 4.07, 10.78], [4.771, 2.489, 8.767], [5.254, 5.285, 15.0], [7.463, 5.398, 11.776], [3.667, 1.329, 8.391], [3.161, 6.388, 9.544], [2.744, 3.464, 5.317], [8.448, 7.494, 6.543], [8.262, 10.355, 12.017], [3.327, 9.509, 11.746], [3.612, 7.319, 6.274], [0.425, 1.738, 16.416], [7.721, 10.218, 5.805], [0.664, 5.128, 5.625], [2.115, 6.365, 8.322], [6.062, 6.389, 8.012], [4.443, 3.356, 18.296], [2.249, 4.91, 5.866], [8.604, 1.15, 8.098], [9.87, 1.815, 5.641], [2.481, 1.449, 12.297], [8.72, 6.973, 10.155], [0.013, 1.079, 11.573], [9.361, 3.34, 5.304], [0.924, 1.578, 5.176], [7.606, 2.42, 7.914], [9.434, 7.773, 7.821], [8.337, 8.736, 5.503], [10.047, 7.424, 9.319], [4.711, 6.505, 7.152], [6.212, 3.461, 10.736], [7.852, 10.403, 7.418], [8.178, 8.419, 13.98], [9.651, 4.77, 6.047], [9.295, 4.494, 7.62], [0.612, 6.268, 8.881], [6.132, 10.405, 5.46], [3.072, 6.178, 5.217], [6.841, 8.03, 11.782], [4.128, 8.732, 5.687], [7.008, 7.414, 7.237], [8.808, 6.131, 5.713], [6.715, 4.896, 8.002], [2.352, 7.602, 7.283], [6.013, 9.898, 13.321], [8.712, 0.802, 5.062], [4.138, 5.622, 16.17], [2.51, 1.845, 7.373], [8.805, 0.936, 9.678], [4.747, 4.021, 14.152], [0.584, 2.776, 13.517], [8.56, 1.684, 23.865], [2.99, 7.015, 19.774], [8.453, 10.413, 19.827], [4.426, 1.688, 20.217], [1.769, 6.637, 18.056], [8.53, 3.435, 21.91], [8.906, 8.72, 16.753], [8.236, 0.65, 15.763], [0.875, 8.67, 23.938], [6.92, 6.894, 17.989], [1.218, 5.328, 15.667], [9.658, 5.132, 20.3], [4.684, 5.172, 22.395], [8.563, 8.677, 23.874], [8.527, 10.424, 21.918], [9.892, 0.034, 18.427], [5.804, 3.426, 22.098], [3.314, 1.677, 23.877], [8.532, 6.934, 21.909], [1.892, 1.689, 20.076], [0.56, 6.929, 22.109], [3.02, 3.428, 19.807], [1.699, 3.503, 18.198], [9.63, 6.641, 18.268], [3.315, 8.668, 23.865], [7.274, 6.926, 23.491], [1.495, 8.634, 16.374], [9.94, 5.181, 22.396], [5.701, 1.852, 16.346], [7.133, 5.145, 19.862], [7.268, 3.43, 23.491], [3.28, 6.906, 21.917], [8.312, 6.908, 19.764], [3.075, 10.435, 19.767], [9.94, 8.676, 22.408], [3.274, 10.429, 21.92], [3.275, 3.417, 21.911], [3.313, 5.164, 23.871], [9.94, 1.678, 22.403], [0.873, 1.678, 23.933], [0.87, 5.178, 23.929], [7.271, 10.428, 23.499], [5.71, 8.701, 18.469], [4.417, 5.228, 20.13], [0.552, 3.428, 22.112], [2.025, 10.424, 23.508], [6.124, 8.674, 23.922], [0.553, 10.425, 22.125], [8.292, 3.381, 19.813], [2.43, 6.802, 15.932], [6.119, 5.177, 23.92], [4.36, 7.178, 18.237], [8.56, 5.185, 23.862], [0.472, 5.116, 18.686], [5.684, 1.658, 18.526], [7.14, 1.638, 19.979], [7.038, 3.29, 18.067], [2.023, 6.92, 23.502], [0.495, 1.75, 18.56], [1.905, 8.747, 19.704], [4.683, 1.678, 22.401], [6.768, 2.338, 14.036], [6.121, 1.683, 23.924], [9.667, 1.721, 20.282], [9.664, 3.425, 18.311], [4.691, 8.672, 22.398], [0.904, 3.39, 15.325], [5.799, 10.427, 22.114], [9.615, 8.606, 20.225], [2.024, 3.424, 23.5], [5.806, 6.922, 22.1], [2.742, 2.25, 15.223], [1.883, 5.199, 20.143], [1.765, 5.853, 11.682], [7.567, 7.28, 15.6], [0.948, 0.106, 13.872], [9.371, 3.835, 15.401], [7.217, 0.027, 18.082], [4.588, 10.406, 18.318], [0.255, 8.524, 18.178], [6.423, 8.964, 16.371], [5.619, 5.188, 18.217], [2.722, 7.653, 14.141], [4.163, 6.646, 11.863], [1.708, 7.902, 11.93], [4.648, 8.194, 13.173], [7.763, 2.745, 15.872], [1.96, 0.173, 15.775], [2.055, 0.379, 17.956], [8.359, 2.555, 11.877], [7.142, 8.671, 19.865], [6.611, 4.928, 15.93], [5.731, 6.716, 14.4], [4.788, 1.801, 14.294], [4.415, 8.698, 20.262], [3.893, 10.441, 14.861]]}, "structure_after_r2SCAN": {"cell_angstrom": [10.5, 10.5, 29.0], "elements": "Si Si Si O Si O Si O O O O Si Si Si Si O O Si O Si Si O O Si O Si O O Si O O Si O Si O Si Si O Si Si Si O O O O O O O O Si O O O O Si O O O O O O O O O O O O O O O O O O Hf Hf O O O O O O O O O Hf O O O O O O O O Hf O O O Hf O Hf O O Hf O Hf Hf Hf O O O Hf O O Hf Hf O O Hf O O Hf Hf O O O Hf Hf O O Hf Hf O Hf O O O O Hf Hf O O Hf O O O O Lu O O O O Lu O Pa O O Lu Lu Pa Pa O O O O O Pa O O", "tags": "101111000111011101011101101001101000010001110000010101001001000001010111211112112111222122212111221211221122222222112222112121111211212112121221111111111111111111111111", "positions_angstrom": [[3.23, 5.65, 11.013], [4.583, 10.281, 5.986], [7.264, 6.785, 10.811], [0.341, 8.399, 10.299], [8.917, 1.156, 11.257], [8.528, 4.055, 9.863], [7.96, 3.932, 8.372], [3.571, 0.845, 5.229], [2.392, 4.998, 7.491], [4.666, 1.572, 11.328], [6.122, 6.712, 9.632], [7.364, 9.304, 12.773], [2.43, 1.911, 5.746], [3.326, 0.583, 11.226], [4.781, 2.954, 10.357], [2.895, 0.746, 9.687], [4.439, 0.126, 7.589], [0.907, 1.498, 12.738], [9.932, 1.533, 7.245], [7.671, 3.898, 11.2], [7.541, 9.998, 16.45], [3.697, 4.086, 10.755], [4.771, 2.489, 8.767], [5.09, 5.359, 14.863], [7.441, 5.419, 11.782], [3.667, 1.329, 8.391], [3.147, 6.43, 9.559], [2.744, 3.464, 5.317], [8.448, 7.494, 6.543], [8.309, 10.386, 12.033], [3.301, 9.547, 11.7], [3.612, 7.319, 6.274], [0.255, 1.825, 16.244], [7.721, 10.218, 5.805], [0.664, 5.128, 5.625], [2.115, 6.365, 8.322], [6.062, 6.389, 8.012], [4.201, 3.47, 18.117], [2.249, 4.91, 5.866], [8.604, 1.15, 8.098], [9.87, 1.815, 5.641], [2.472, 1.488, 12.286], [8.718, 6.946, 10.151], [0.019, 1.17, 11.46], [9.361, 3.34, 5.304], [0.924, 1.578, 5.176], [7.606, 2.42, 7.914], [9.434, 7.773, 7.821], [8.337, 8.736, 5.503], [10.027, 7.414, 9.301], [4.711, 6.505, 7.152], [6.21, 3.473, 10.731], [7.852, 10.403, 7.418], [8.08, 8.498, 13.972], [9.651, 4.77, 6.047], [9.295, 4.494, 7.62], [0.617, 6.272, 8.898], [6.132, 10.405, 5.46], [3.072, 6.178, 5.217], [6.846, 8.076, 11.737], [4.128, 8.732, 5.687], [7.008, 7.414, 7.237], [8.808, 6.131, 5.713], [6.715, 4.896, 8.002], [2.352, 7.602, 7.283], [5.964, 9.992, 13.211], [8.712, 0.802, 5.062], [3.977, 5.711, 16.035], [2.51, 1.845, 7.373], [8.748, 0.923, 9.677], [4.54, 4.122, 14.007], [0.574, 2.935, 13.365], [8.3, 1.801, 23.668], [2.748, 7.122, 19.592], [8.193, 10.53, 19.633], [4.177, 1.793, 20.022], [1.538, 6.751, 17.892], [8.269, 3.551, 21.714], [8.652, 8.847, 16.681], [8.009, 0.742, 15.567], [0.615, 8.787, 23.741], [6.686, 6.996, 17.826], [1.052, 5.449, 15.528], [9.411, 5.248, 20.09], [4.424, 5.289, 22.198], [8.303, 8.793, 23.677], [8.267, 10.54, 21.722], [9.646, 0.156, 18.268], [5.544, 3.542, 21.901], [3.054, 1.793, 23.68], [8.272, 7.051, 21.712], [1.646, 1.814, 19.889], [0.299, 7.045, 21.912], [2.77, 3.541, 19.613], [1.46, 3.621, 17.987], [9.39, 6.74, 18.044], [3.055, 8.784, 23.668], [7.013, 7.042, 23.294], [1.324, 8.75, 16.209], [9.68, 5.297, 22.199], [5.52, 1.974, 16.158], [6.886, 5.265, 19.676], [7.008, 3.546, 23.294], [3.02, 7.022, 21.72], [8.074, 7.024, 19.558], [2.832, 10.541, 19.582], [9.68, 8.792, 22.211], [3.014, 10.546, 21.723], [3.015, 3.533, 21.714], [3.053, 5.28, 23.674], [9.68, 1.794, 22.206], [0.613, 1.795, 23.736], [0.61, 5.295, 23.732], [7.011, 10.544, 23.302], [5.463, 8.802, 18.268], [4.16, 5.337, 19.927], [0.292, 3.544, 21.915], [1.764, 10.54, 23.311], [5.864, 8.79, 23.726], [0.293, 10.542, 21.928], [8.05, 3.493, 19.622], [2.269, 6.912, 15.809], [5.859, 5.293, 23.723], [4.127, 7.27, 18.048], [8.3, 5.301, 23.665], [0.236, 5.23, 18.488], [5.441, 1.766, 18.34], [6.889, 1.743, 19.808], [6.779, 3.408, 17.92], [1.763, 7.036, 23.305], [0.25, 1.854, 18.375], [1.666, 8.849, 19.541], [4.423, 1.794, 22.204], [6.62, 2.557, 13.965], [5.861, 1.799, 23.727], [9.418, 1.858, 20.087], [9.405, 3.528, 18.09], [4.431, 8.788, 22.201], [0.784, 3.493, 15.2], [5.539, 10.543, 21.917], [9.365, 8.705, 20.024], [1.764, 3.54, 23.303], [5.545, 7.039, 21.903], [2.609, 2.316, 15.139], [1.621, 5.3, 19.959], [1.771, 5.838, 11.674], [7.441, 7.314, 15.542], [0.792, 0.28, 13.819], [9.237, 3.914, 15.223], [6.968, 0.173, 17.88], [4.339, 10.514, 18.115], [0.02, 8.649, 17.993], [6.197, 9.044, 16.199], [5.391, 5.278, 18.044], [2.647, 7.736, 14.045], [4.168, 6.659, 11.85], [1.7, 7.892, 11.81], [4.599, 8.279, 13.092], [7.631, 2.857, 15.757], [1.842, 0.271, 15.658], [1.773, 0.438, 17.821], [8.338, 2.571, 11.882], [6.894, 8.797, 19.658], [6.417, 4.955, 15.825], [5.635, 6.785, 14.323], [4.652, 1.894, 14.148], [4.174, 8.809, 20.062], [3.772, 10.567, 14.727]]}, "run_times": ["melt and quench of 2 cells with the learned potential PET-MAD, 64 runs (168 atoms): 2,762 to 5,632 s each on 4 vCPUs (AMD EPYC, Intel Xeon).", "r²SCAN relaxation, 128 runs (168 atoms): 359 to 2,607 s each on 16 vCPUs (AMD EPYC, Intel Xeon).", "HSE06 single point, 4 runs (168 atoms): 468 to 1,078 s each on 16 vCPUs (AMD EPYC, Intel Xeon)."]}